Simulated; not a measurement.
{"formula": "Tl", "space_group": "P6_3/mmc", "property": "sound speeds, the Debye temperature, and rough estimates of the thermal conductivity", "method": {"name": "Christoffel's equation for sound, starting from the crystal as relaxed in revPBE+D3", "program": "dft", "run_in": "revPBE+D3", "by_quantity": ["Debye temperature, longitudinal speed of sound, transverse speed of sound: revPBE+D3, from the elastic constants"], "in_general": "The elastic constants, from strained cells in the ground state's own method, give the speeds and the Debye temperature. Cahill's model gives the conductivity of a glass, and Slack's formula a rough one for the crystal, with no scattering calculated and the anharmonicity guessed from Poisson's ratio. In our test on 51 measured crystals, with r²SCAN's elastic constants, Slack's was typically off by a factor of 2.6, either way. The ground state's own program gives the stresses. Our own scripts fit the elastic constants to them, and apply the published formulas."}, "values": {"longitudinal_sound_speed_of_a_polycrystal_in_km/s": 1.94, "shear_sound_speed_of_a_polycrystal_in_km/s": 0.85, "Debye_mean_of_the_sound_speeds_in_km/s": 0.94, "highest_sound_speed_in_any_direction_in_km/s": 2.21, "lowest_sound_speed_in_any_direction_in_km/s": 0.68, "acoustic_impedance_of_a_polycrystal_in_MRayl": 22.4, "Debye_temperature_from_the_elastic_constants_in_K": 91, "least_lattice_thermal_conductivity_at_300_K_by_Cahill's_model_in_W/(m_K)": 0.21, "lattice_thermal_conductivity_at_300_K_by_Slack's_formula_in_W/(m_K)": null}, "structure": {"cell": {"a": 3.496, "c": 5.559}, "sites": [["Tl", "2c", "1/3", "2/3", 0.25]], "relaxed_in": "revPBE+D3", "starting_structure": "a measured one from the Crystallography Open Database"}, "notes_on_the_results": {"notes": ["Sound, from the elastic constants by the DFT code's revPBE+D3: in a polycrystal 1.94 km/s lengthwise and 0.85 in shear, from a bulk modulus of 32.4 GPa, a shear modulus of 8.3 GPa and a density of 11.54 g/cm³. Its acoustic impedance is 22.4 MRayl.", "The three waves' speeds in km/s are 1.87, 0.91 and 0.68 along a; 2.21, 0.91 and 0.91 along c. Over all directions they range from 0.68 to 2.21.", "Debye temperature: 91 K, from a mean speed of 0.94 km/s, which is over the single crystal's directions and weights the slowest waves most.", "Cahill's model gives 0.21 W/(m K) at 300 K for the conductivity that its lattice would have as a glass, which is roughly the least that it could have.", "In revPBE+D3 it is a metal, whose electrons carry and scatter heat, so Slack's estimate is left out."]}, "run_times": {"this_calculation": ["revPBE+D3 relaxation in a fixed cell for the elastic constants, 2 runs (2 atoms, 7,935 k-points, 1 step): 4 to 5 s each on 4 vCPUs (AMD EPYC).", "revPBE+D3 relaxation in a fixed cell for the elastic constants, 2 runs (2 atoms, 7,935 k-points): 11 s (3 steps) and 16 s (4 steps) on 16 vCPUs (AMD EPYC).", "Together these used 7.8 vCPU-minutes."]}}